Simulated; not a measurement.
{"formula": "Ir2FeGa", "space_group": "Fm-3m", "property": "magnetic moments under pressure", "method": {"name": "r²SCAN, from cells of slightly less and more volume with the shape and atoms relaxed, at 0 K", "program": "dft", "known_error": "In our tests of r²SCAN on three strongly magnetic metals, the net moment's fall with pressure was within 12% of the measured one in two of them, but three times too small in YFe₂, and in 29 crystals whose d ln m/d ln V was 1 or more, another meta-GGA found no magnetic order in half, and typically differed by a factor of two in the rest."}, "notes": ["The values leave out spin–orbit coupling.", "The remaining notes are on the crystal's structure and ground state.", "r²SCAN can give a metal moments that are too large, or that the real one lacks, and can choose the wrong order."], "caution": "Some of these results are doubtful; see the notes after them.", "structure": {"cell": {"a": 6.027}, "sites": [["Ir", "8c", 0.25, 0.25, 0.25], ["Fe", "4a", 0, 0, 0], ["Ga", "4b", 0.5, 0.5, 0.5]], "relaxed_in": "r²SCAN", "starting_structure": "a calculated one from the Open Quantum Materials Database"}, "values": {"log_moment_slope_with_log_volume": 0.29, "hydrostatic_bulk_modulus_GPa": 252}, "ground_state": {"method": "r²SCAN", "program": "dft", "energy_above_hull_meV_per_atom": 0, "magnetic_order": "ferromagnetic"}, "notes_on_the_results": {"notes": ["With 2% less and more volume (steps of 0.02 in ln V), and the shape and atoms relaxed, in the same magnetic order, the pressure changes by +5.28 and −4.81 GPa, which is a bulk modulus of 252 GPa.", "The integral of the spin density's size, which is 1.19 μB per atom, changes by −0.60% when squeezed and by +0.58% when stretched, so d ln m/d ln V is 0.29. The net moment changes by −0.018 and +0.016 μB per formula unit.", "Its elastic constants didn't settle whether the structure is mechanically stable, and these results are for it with its symmetry kept."]}, "run_times": {"this_property": ["r²SCAN relaxation in a fixed cell, 3 runs (4 atoms, 16×16×16 k-mesh, spin-polarised, 1 step): 8 s each on 16 vCPUs (AMD EPYC), summing to 24 s."]}}